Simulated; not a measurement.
{"formula": "Ho2MgSe4", "space_group": "Fd-3m", "property": "phonon spectrum", "method": {"name": "harmonic phonons by finite displacements in r²SCAN+rVV10", "program": "Our DFT code for the forces and phonopy 4.13 for the interpolation, with our own scripts for the force constants and sums", "known_error": "In our tests of r²SCAN on insulators without moments, the highest optical frequency at Γ, without any longitudinal shift, was typically 1.3% from the measured one (91 crystals) and the entropy at 298 K 1.2% (62), with nine in ten within about 6 and 4%, but one soft polar mode was 30% too low."}, "notes": ["The force constants are from frozen waves at 3 distinct wavevectors, on a superlattice that is at least 16 Å across.", "The LO–TO splitting is from Born charges and ε∞ found by perturbation theory in our DFT code with r²SCAN.", "The optical frequencies at Γ are without the shift of the longitudinal modes.", "The sums over the modes are given whether or not the crystal survives to each temperature, and leave out anharmonicity and thermal expansion.", "The sums also lack the part of the 4f electrons that are held in the core.", "An instability between the calculated wavevectors could be missed, as could a weak one to a uniform strain.", "The Debye temperature is that of a Debye spectrum with the same mean frequency, and can lie far from the usual one, which rests on the sound waves.", "The dispersion's lines are in the reciprocal axes of the conventional cell, and run from Γ up to the wave that doubles the primitive cell. A point with * is interpolated, which is least sure for the lowest branches, and can make a real mode imaginary. At ζ = 0 the longitudinal modes have their shift for that direction.", "Our tests of these vibrations against measurement had no crystal with a partly filled 4f shell in the core.", "The remaining notes are on the crystal's structure and ground state.", "Ho is calculated as trivalent, with its 4f electrons held in the core, so their moment and levels are left out. Its PAW file is pslibrary's, regenerated with an added f projector that was set by agreement with VASP.", "The gap in r²SCAN+rVV10 is typically 20 to 30% too narrow, by our tests."], "caution": "The crystal's structure or ground state is in some doubt; see the notes after the results.", "structure": {"origin_choice": 2, "cell": {"a": 11.526}, "sites": [["Ho", "16c", 0, 0, 0], ["Mg", "8b", 0.375, 0.375, 0.375], ["Se", "32e", 0.2455, 0.2455, 0.2455]], "relaxed_in": "r²SCAN+rVV10", "starting_structure": "a calculated one from the Materials Project"}, "values": {"has_imaginary_modes": false, "highest_frequency_cm-1": 289, "optical_frequencies_at_gamma_cm-1": [42, 42, 42, 73, 73, 76, 76, 76, 124, 124, 124, 127, 127, 131, 131, 131, 131, 131, 131, 139, 139, 139, 147, 156, 156, 161, 161, 161, 184, 184, 184, 205, 207, 251, 251, 251, 261, 261, 261], "highest_longitudinal_frequency_at_gamma_cm-1": 289, "frequencies_at_zone_boundary_cm-1": {"L": [32, 32, 38, 51, 51, 64, 64, 79, 79, 82, 89, 102, 126, 126, 128, 131, 131, 132, 132, 136, 137, 137, 146, 151, 151, 152, 152, 158, 158, 165, 167, 171, 171, 173, 198, 218, 254, 254, 254, 254, 260, 288], "X": [38, 38, 52, 52, 61, 61, 74, 74, 75, 75, 105, 105, 125, 125, 125, 125, 134, 134, 136, 136, 139, 139, 148, 148, 149, 149, 150, 150, 157, 157, 176, 176, 177, 177, 200, 200, 249, 249, 255, 255, 277, 277]}, "dispersion_cm-1": {"(ζ, 0, 0)": {"ζ = 0": [0, 0, 0, 42, 42, 42, 73, 73, 76, 76, 76, 124, 124, 124, 127, 127, 131, 131, 131, 131, 131, 139, 139, 139, 147, 156, 156, 161, 161, 161, 163, 184, 184, 190, 205, 207, 251, 251, 261, 261, 261, 289], "ζ = 1/2*": [30, 30, 45, 45, 49, 50, 69, 69, 78, 78, 86, 123, 125, 125, 125, 125, 129, 129, 132, 134, 134, 143, 146, 146, 150, 153, 154, 155, 155, 161, 165, 173, 182, 182, 201, 211, 253, 253, 256, 256, 265, 286], "ζ = 1": [38, 38, 52, 52, 61, 61, 74, 74, 75, 75, 105, 105, 125, 125, 125, 125, 134, 134, 136, 136, 139, 139, 148, 148, 149, 149, 150, 150, 157, 157, 176, 176, 177, 177, 200, 200, 249, 249, 255, 255, 277, 277]}, "(ζ, ζ, 0)": {"ζ = 0": [0, 0, 0, 42, 42, 42, 73, 73, 76, 76, 76, 124, 124, 124, 127, 127, 131, 131, 131, 131, 131, 139, 139, 139, 147, 156, 156, 161, 161, 161, 163, 184, 184, 190, 205, 207, 251, 251, 261, 261, 261, 289], "ζ = 1/2*": [30, 43, 45, 47, 50, 63, 65, 74, 77, 82, 88, 107, 125, 128, 128, 129, 132, 132, 133, 135, 136, 141, 146, 148, 150, 151, 151, 158, 159, 165, 168, 168, 174, 179, 199, 213, 251, 255, 256, 257, 263, 284], "ζ = 1": [38, 38, 52, 52, 61, 61, 74, 74, 75, 75, 105, 105, 125, 125, 125, 125, 134, 134, 136, 136, 139, 139, 148, 148, 149, 149, 150, 150, 157, 157, 176, 176, 177, 177, 200, 200, 249, 249, 255, 255, 277, 277]}, "(ζ, ζ, ζ)": {"ζ = 0": [0, 0, 0, 42, 42, 42, 73, 73, 76, 76, 76, 124, 124, 124, 127, 127, 131, 131, 131, 131, 131, 139, 139, 139, 147, 156, 156, 161, 161, 161, 163, 184, 184, 190, 205, 207, 251, 251, 261, 261, 261, 289], "ζ = 1/4*": [22, 22, 40, 47, 47, 50, 69, 69, 77, 77, 85, 119, 125, 125, 126, 128, 128, 132, 132, 133, 133, 138, 146, 146, 147, 154, 154, 159, 159, 161, 166, 179, 179, 181, 202, 214, 252, 252, 258, 258, 260, 288], "ζ = 1/2": [32, 32, 38, 51, 51, 64, 64, 79, 79, 82, 89, 102, 126, 126, 128, 131, 131, 132, 132, 136, 137, 137, 146, 151, 151, 152, 152, 158, 158, 165, 167, 171, 171, 173, 198, 218, 254, 254, 254, 254, 260, 288]}}, "density_of_states": {"bin_width_cm-1": 20, "percent_of_modes": [0, 3, 9, 9, 5, 2, 22, 19, 11, 3, 3, 0, 10, 3, 2]}, "mean_frequency_cm-1": 142, "mean_frequency_by_element_cm-1": {"Ho": 103, "Mg": 229, "Se": 140}, "debye_temperature_of_the_mean_frequency_K": 273, "widest_gap_cm-1": 31, "branch_groups": [{"branches": 34, "range_cm-1": [0, 190], "kinetic_energy_percent": {"Se": 62, "Ho": 34}}, {"branches": 2, "range_cm-1": [198, 218], "kinetic_energy_percent": {"Se": 80, "Ho": 20}}, {"branches": 6, "range_cm-1": [249, 289], "kinetic_energy_percent": {"Mg": 77, "Se": 22}}], "zero_point_energy_meV_per_atom": 26.5, "vibrational_free_energy_meV_per_atom": {"50 K": 26, "100 K": 20, "200 K": -3, "298 K": -37, "600 K": -186, "1000 K": -442}, "vibrational_entropy_J_per_K_mol_atoms": {"50 K": 5.3, "100 K": 14.6, "200 K": 28.8, "298 K": 38.1, "600 K": 55.1, "1000 K": 67.7}, "isochoric_heat_capacity_J_per_K_mol_atoms": {"50 K": 9.2, "100 K": 17.5, "200 K": 22.6, "298 K": 23.8, "600 K": 24.7, "1000 K": 24.8}, "isochoric_specific_heat_at_298_K_J_per_g_K": 0.249, "mean_on_site_force_constant_N_per_m": {"Ho": 131, "Mg": 80, "Se": 103}, "rms_displacement_along_one_axis_at_298_K_Å": {"Ho": 0.103, "Mg": 0.11, "Se": 0.103}, "rms_displacement_along_one_axis_at_0_K_Å": {"Ho": 0.037, "Mg": 0.06, "Se": 0.043}}, "ground_state": {"method": "r²SCAN+rVV10", "program": "our DFT code", "energy_above_hull_meV_per_atom": 6, "magnetic_order_without_4f_moments": "none"}, "notes_on_the_results": {"notes": ["The zone's boundary is listed only where a wave doubles the cell. The softest mode there has 55% of its kinetic energy on Ho and 43% on Se, and moves the atoms mostly across the wavevector.", "The remaining notes are on the crystal's structure and ground state.", "Learned potentials relaxed some other structures of this formula and put them higher, and DFT didn't calculate them, so one may still be lower."]}, "run_times": {"this_property": ["Our DFT code, r²SCAN+rVV10 single point (14 atoms, 4×4×4 k-mesh): 15 s on 4 vCPUs (AMD EPYC).", "Our DFT code, r²SCAN+rVV10 single point, 14 runs: from 16 s (14 atoms, 4×4×4 k-mesh) to 41 s (28 atoms, 32 k-points) on 16 vCPUs (AMD EPYC), summing to 7.4 min.", "Our DFT code, r²SCAN DFPT permittivity and Born charges with their ground state (14 atoms, 4×4×4 k-mesh, 6×6×6 k-mesh for the field's response in a reduced basis): 3.5 min on 16 vCPUs (AMD EPYC).", "phonopy, phonon spectrum and thermal properties from given force constants (14 atoms): 2 s on 4 vCPUs (AMD EPYC).", "phonopy, phonon density of states from given force constants (14 atoms): 2 s on 4 vCPUs (AMD EPYC).", "phonopy, phonon dispersion from given force constants (14 atoms): 2 s on 4 vCPUs (AMD EPYC).", "Together these used 2.9 vCPU-hours."]}}